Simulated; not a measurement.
{"formula": "Am2VO4", "space_group": "I4/mmm", "property": "relaxed structure and formation energy", "method": {"name": "r²SCAN+U (U = 1 eV on V)", "program": "dft", "known_error": "On oxides and halides with a U in our tests, it missed measured formation enthalpies by 0.03 eV per atom and volumes by 1% on average."}, "notes": ["DFT took every step of the relaxation. No distortion of lower symmetry was looked for, except any that an order of spins or orbitals brings, so the crystal may be unstable against one.", "The values with spin–orbit coupling rest on a further run, with no atom moved and the spins started along c. All the others leave it out. With Pa to Cm we haven't tested the coupling's effect on the formation energy against measurement, and it can differ much between functionals and between programs.", "The hull is built from a list of measured and predicted phases of these elements, in the same method. Most of those were relaxed by a learned potential and then loosely by DFT, which in a few left the potential's cell as it was.", "The energies of the metals with a U, and of O₂, F₂ and Cl₂, each have a shift that is fitted to measured formation enthalpies.", "The density takes Am's mass number as 243.", "A label such as O1 counts that element's sites, in the structure's order.", "Our list of phases has no other structure of this formula, so none was compared.", "Nearly all the compounds of Am from which the hull is built are copies of like elements' compounds, so a missing competing phase is likelier than usual.", "A partly filled 5f shell has several states in r²SCAN, and a calculation can end in one that is up to 0.1 eV per atom above the lowest, with another gap and another ranking of the magnetic orders. In our tests against measurement, r²SCAN bound trivalent americium too weakly, by about 0.8 eV for each Am atom, and tetravalent by 0.4. So it can make americium divalent where it really isn't.", "The moments on americium are the spins alone, without the orbital moment. In trivalent americium, the usual kind, the orbital moment cancels the spin, so americium may really have no moment.", "Americium has no stable isotope, so this crystal is radioactive.", "r²SCAN+U can choose the wrong magnetic order, or give one to a crystal that really has none."], "caution": "Some of these results are doubtful; see the notes after them.", "values": {"formation_energy_eV_per_atom": -2.971, "energy_above_hull_meV_per_atom": 18, "band_gap_eV": 0.0, "states_at_fermi_level_per_eV_per_atom": 0.17, "unenhanced_sommerfeld_coefficient_mJ_per_K2_per_mol_of_atoms": 0.39, "density_g_per_cm3": 10.86, "volume_Å3_per_atom": 13.13, "magnetic_order": "antiferromagnetic", "kind_of_order_is_decided_in_this_method": false, "net_moment_μB_per_formula_unit": 0.0, "formation_energy_with_spin_orbit_eV_per_atom": -2.968, "band_gap_with_spin_orbit_eV": 0.0, "states_at_fermi_level_with_spin_orbit_per_eV_per_atom": 1.31, "dimensions_of_bonding": 3, "is_polar": false, "nearest_neighbours_Å": {"V–O": 1.93, "Am–O": 2.29}, "neighbours": {"Am": "9 O (1 at 2.29, 4 at 2.60 and 4 at 2.76 Å)", "V": "6 O (4 at 1.93 and 2 at 2.11 Å) [VO₆ octahedron]", "O1": "2 V at 1.93 Å (180° apart) and 4 Am at 2.60 Å", "O2": "1 V at 2.11 Å and 5 Am (1 at 2.29 and 4 at 2.76 Å)"}, "shortest_distances_of_other_pairs_Å": {"Am–V": 3.24, "Am–Am": 3.48, "V–V": 3.87}, "lowest_mixture_of_other_formulas": [{"formula": "Am2O3", "space_group": "Ia-3", "share_of_atoms": 0.476, "formation_energy_eV_per_atom": -3.304}, {"formula": "AmVO3", "space_group": "Pnma", "share_of_atoms": 0.476, "formation_energy_eV_per_atom": -2.972, "structure_is_by_analogy": true}, {"formula": "V", "share_of_atoms": 0.048}], "energy_above_that_mixture_meV_per_atom": 18}, "structure": {"cell": {"a": 3.87, "c": 12.277}, "sites": [["Am", "4e", 0, 0, 0.3583], ["V", "2a", 0, 0, 0], ["O", "4c", 0, 0.5, 0], ["O", "4e", 0, 0, 0.1717]], "relaxed_in": "r²SCAN+U (U = 1 eV on V)", "before_relaxation": {"source": "a guess, made by putting other elements into another crystal's structure, with its cell estimated from like compounds, by learned potentials and a fit to DFT's volumes", "space_group": "I4/mmm", "cell": {"a": 3.822, "c": 12.445}, "sites": [["Am", "4e", 0, 0, 0.3556], ["V", "2a", 0, 0, 0], ["O", "4c", 0, 0.5, 0], ["O", "4e", 0, 0, 0.167]]}}, "notes_on_the_results": {"notes": ["The states at the Fermi level are averaged over about 0.1 eV. Its bands overlap so little that this average may be what gives it most of them, so they and the Sommerfeld coefficient are only rough.", "Through its 9 O, Am shares faces with 5 Am and 4 V, edges with 4 Am, and corners with 8 Am and 1 V. Through its 6 O, V shares faces with 8 Am, and corners with 2 Am and 4 V (V–O–V 180°).", "The formation energy is relative to distorted double hcp Am (antiferromagnetic in r²SCAN, unlike the real metal), V's fitted energy and O₂'s fitted energy.", "The relaxed crystal is itself among the listed phases, one built by analogy with a form of Eu₂VO₄.", "The lowest calculated mixture of competing phases rests on the fitted energy of V, with which that metal's compounds are usually off by 0.1 eV for each of its atoms, and seldom by over 0.3. Alloys and other metal-rich compounds of V are left out in r²SCAN+U, and one of them might lower the mixture.", "The magnetic order is undecided, since the lowest states are too close to rank with confidence.", "The magnetic order is in doubt, since the runs that ranked the orders may have filled the orbitals differently.", "Occupations of the d shells' natural orbitals, out of 1 for each spin, with U = 1 eV on V: V, majority 0.96 × 2, 0.27, 0.22, 0.21 and minority 0.23, 0.20, 0.13, 0.10 × 2.", "The electrons with a U may settle in several states, and this is the lowest that a search found in this cell.", "Any gap is under 0.05 eV, as the valence and conduction bands touch or nearly do. They are at most 0.01 eV apart. r²SCAN puts the filled 5f levels of americium too high and the empty ones too low, which can close a gap.", "With spin–orbit coupling it has no gap, as the valence and conduction bands overlap by at least 0.05 eV. Without it there is none, as they touch. Spin–orbit coupling's change in the states at the Fermi level is so large that it may come from a sharp peak in the density of states, and is then unreliable.", "The crystal comes out as a metal with its U, which suits insulators: a U favours moments, and an order of charges or orbitals that would open a gap can be missed."]}, "run_times": {"relaxation_and_ground_state": ["r²SCAN+U single point, 24 runs (spin-polarised): from 19 s (7 atoms, 100 k-points) to 92 s (7 atoms, 972 k-points) on 4 vCPUs (Intel Xeon), summing to 17 min.", "r²SCAN+U single point, 5 runs (14 atoms, spin-polarised): from 24 s (144 k-points, light settings) to 6.8 min (512 k-points) on 16 vCPUs (Intel Xeon), summing to 11 min.", "r²SCAN+U search for the lowest filling of the orbitals, 2 runs (spin-polarised, light settings): 23 s (14 atoms, 3×3×3 k-mesh) and 88 s (7 atoms, 32 k-points) on 4 vCPUs (Intel Xeon).", "r²SCAN+U relaxation, 4 runs (spin-polarised): from 39 s (7 atoms, 400 k-points, 7 steps) to 2.4 min (14 atoms, 200 k-points, 8 steps) on 16 vCPUs, summing to 5.4 min.", "r²SCAN+U single point with band energies, 4 runs (14 atoms, 512 k-points, spin-polarised): from 2.0 min (bands at 15 k-points) to 9.0 min (bands at 353 k-points) on 16 vCPUs, summing to 25 min.", "r²SCAN+U single point with density of states (14 atoms, 162 k-points, 1,296-point k-mesh for the density of states, spin-polarised): 45 s on 16 vCPUs (Intel Xeon).", "r²SCAN+U+SOC single point with density of states (14 atoms, 162 k-points, 1,296-point k-mesh for the density of states): 5.2 min on 16 vCPUs (AMD EPYC).", "r²SCAN+U+SOC single point with band energies (14 atoms, 162 k-points, bands at 14 k-points): 93 s on 16 vCPUs (AMD EPYC).", "Together these used 14 vCPU-hours."]}}